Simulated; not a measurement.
{"formula": "CsEuCr2O8", "space_group": "P-3m1", "property": "magnetic ground state among collinear orders", "method": {"name": "r²SCAN", "program": "dft", "known_error": "On compounds whose moments are Eu's in our tests, it told rightly whether a magnet has a net moment or is an antiferromagnet in 40 of 65, gave a net moment to 25 of the 51 antiferromagnets, and gave moments to all 6 that have no magnetic order. Its competing phases and elements may have used any of our builds. Put on one zero, their energies agreed within 0.13 meV per atom in nine of ten, but about one magnetic run in fifty ended in another state."}, "notes": ["The moments are spins alone, and a site's is that within a sphere whose radius is about 0.4 of its atom's shortest bond.", "r²SCAN puts Eu's filled 4f levels too high, which narrows the gap of a compound of divalent Eu or closes it, and its volume can be 5% too small. It also binds trivalent Eu too weakly, by about 0.6 eV for each Eu atom beyond its usual error, in our test against measurement.", "Beside the open 4f shell of trivalent Ce, Eu or Yb, the gap in r²SCAN usually opens at the 4f levels, and was 4 to 8 times too narrow in our tests on five oxides."], "caution": "Some of these results are doubtful; see the notes after them.", "values": {"magnetic_order": "ferromagnetic", "kind_of_order_is_decided_in_this_method": false, "net_moment_μB_per_formula_unit": 6.0, "magnetisation_T": 0.29, "site_moments_μB": {"Eu": 5.93}, "list_of_orders": [{"order": "parallel spins", "energy_meV_per_magnetic_atom": 0}, {"order": "spins opposed in none of the Eu–Eu pairs at 5.83 Å and all at 8.26 Å", "energy_meV_per_magnetic_atom": 0.0}, {"order": "spins opposed in 2/3 of the Eu–Eu pairs at 5.83 Å and none at 8.26 Å", "energy_meV_per_magnetic_atom": 1.5}, {"order": "spins opposed in 2/3 of the Eu–Eu pairs at 5.83 Å and all at 8.26 Å", "energy_meV_per_magnetic_atom": 1.5}]}, "structure": {"cell": {"a": 5.829, "c": 8.259}, "sites": [["Cs", "1a", 0, 0, 0], ["Eu", "1b", 0, 0, 0.5], ["Cr", "2d", "1/3", "2/3", 0.2635], ["O", "2d", "1/3", "2/3", 0.0702], ["O", "6i", 0.1786, 0.8214, 0.3287]], "relaxed_in": "r²SCAN", "starting_structure": "a guess, made by putting other elements into another crystal's structure, and relaxing or resizing it with learned potentials"}, "ground_state": {"method": "r²SCAN", "program": "dft", "energy_above_hull_meV_per_atom": 0}, "notes_on_the_results": {"notes": ["By their coarse meshes of k-points, the list's energies can be several meV off.", "Its Eu has a moment of about 6 μB, which marks it as trivalent, or nearly so. The real trivalent ion has no moment in its ground state, since its orbital moment, which is left out here, cancels its spin. r²SCAN also puts its one empty majority-spin 4f level at or just above the Fermi level, which closes any real gap or makes it far too narrow.", "The magnetic order is undecided, since the lowest states are too close to rank with confidence. One of them has opposed spins and no net moment, and the values are for another.", "This is the lowest state found from four collinear starts. The list's distances and energies, per Eu, are from rougher runs with fewer k-points, on the structure relaxed from parallel spins. With the full k-points, and relaxed only where that promised a gain, the best other state lies within 0.1 meV per Eu of it. In the rougher runs, an opposed order at +1.5 meV per Eu has a gap in r²SCAN that is 0.09 eV wider than parallel spins'."]}}